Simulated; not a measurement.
{"formula": "FeCoNiIr", "space_group": "Pmmm", "property": "Mössbauer parameters", "of": {"nucleus": "193Ir"}, "method": {"name": "r²SCAN", "program": "dft", "known_error": "These runs use the DFT code's usual PAW data, as the ground state did."}, "notes": ["The hyperfine field rests on the calculated magnetic order, leaves out its orbital and dipolar parts, which can be as large, and isn't given as a value. It has hardly been tested at this nucleus, and may be several times off.", "Spin–orbit coupling is left out, which can move the gradients at and beside Ir. In our tests it moved some heavy elements' by next to nothing, and Bi's in Bi₂Se₃ by over half.", "The gradients are those of the magnetic state, whose order, uneven filling of the orbitals or slight distortion can give a site a gradient or an asymmetry that the structure's symmetry forbids.", "The remaining notes are on the crystal's structure and ground state.", "r²SCAN puts the magnetic metals Cr, Fe and Co too low in energy beside many of their compounds, so one that has been made can seem unstable, most of all where that element is among its competing phases.", "r²SCAN can give a metal moments that are too large, or that the real one lacks, and can choose the wrong order."], "structure": {"cell": {"a": 3.565, "b": 3.703, "c": 3.661}, "sites": [["Fe", "1a", 0, 0, 0], ["Co", "1f", 0.5, 0.5, 0], ["Ni", "1d", 0.5, 0, 0.5], ["Ir", "1g", 0, 0.5, 0.5]], "relaxed_in": "r²SCAN", "starting_structure": "a calculated one from the Alexandria database"}, "values": {"sites": {"Ir": {"isomer_shift_mm_per_s": 0.73, "quadrupole_splitting_mm_per_s": 0.62, "Vzz_1e21_V_per_m2": 3.89, "asymmetry": 0.47, "Vzz_axis": "along a", "contact_hyperfine_field_T": null}}}, "ground_state": {"method": "r²SCAN", "program": "dft", "energy_above_hull_meV_per_atom": 45, "magnetic_order": "ferromagnetic"}, "notes_on_the_results": {"notes": ["The parameters are for atoms at rest. Velocities are for the γ ray of 73 keV. The splitting has the sign of eQVzz, for the ground level's tabulated quadrupole moment Q of +751 mb (Stone, IAEA, INDC(NDS)-0833, 2021).", "At Ir the calculation gives a contact hyperfine field of −117.9 T, counted as positive along the crystal's net spin moment.", "By Löwdin's projections in the DFT code, Ir's d orbitals hold 8.17 electrons, and dxy + dx²−y² − (dxz + dyz)/2 − dz² is +0.03, with z along the axis of Vzz. These counts move charge from anions to cations, so they compare only between sites with like neighbours, and to about 0.03 electron. A positive imbalance makes Vzz more positive, but uneven p orbitals, which aren't counted, often outweigh it.", "The isomer shift is against Ir metal, from the density at the nucleus by a straight line that is fitted to the measured shifts of 7 sites. So few sites make the known error itself unsure, and five of them are complex ions, which we calculated in salts of our own choice."]}, "run_times": {"this_property": ["r²SCAN single point with electric field gradients (4 atoms, 20,328 k-points, spin-polarised): 3.3 min on 16 vCPUs (Intel Xeon).", "r²SCAN single point with electric field gradients on a coarser k-mesh as a check (4 atoms, 7,744 k-points, spin-polarised): 42 s on 16 vCPUs (Intel Xeon).", "r²SCAN single point (4 atoms, 4,368 k-points, spin-polarised): 54 s on 16 vCPUs (AMD EPYC).", "Together these used 79 vCPU-minutes."]}}